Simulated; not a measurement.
{"formula": "Sc3GaTe6", "space_group": "Cmc2_1", "property": "spin–orbit splittings at the band edges", "method": {"name": "r²SCAN with spin–orbit coupling", "program": "dft", "known_error": "In our tests on 11 semiconductors with no atom heavier than tellurium, r²SCAN's split-off energies were typically 5% under the measured ones (in Carrier and Wei, arXiv:cond-mat/0403409), while its gaps are usually too narrow, and its spin splittings have had only one test against measurement (Sakano et al., arXiv:1205.3005)."}, "notes": ["The bands, and so the gap, were made self-consistent with spin–orbit coupling, with no atom moved.", "Coordinates of k are in the reciprocal axes of the conventional cell.", "The remaining notes are on the crystal's structure and ground state.", "Without spin–orbit coupling, a narrow gap in r²SCAN+rVV10 of a compound of Sb, Te, Hg or Tl can be too wide as well as too narrow."], "structure": {"cell": {"a": 11.577, "b": 14.314, "c": 6.951}, "sites": [["Sc", "4a", 0, 0.0924, 0], ["Sc", "8b", 0.1815, 0.4036, 0.11], ["Ga", "4a", 0, 0.2938, 0.6392], ["Te", "4a", 0, 0.2793, 0.267], ["Te", "4a", 0, 0.462, 0.7975], ["Te", "8b", 0.1648, 0.039, 0.3017], ["Te", "8b", 0.1721, 0.225, 0.8374]], "relaxed_in": "r²SCAN+rVV10", "starting_structure": "a calculated one from the Alexandria database"}, "values": {"r²SCAN_gap_without_the_coupling_eV": 0.67, "r²SCAN_gap_with_the_coupling_eV": 0.6, "valence_top_at": "near k = (0.01, 0.99, 0)", "conduction_bottom_at": "near k = (0, 0.03, 0.31)", "valence_spin_splitting_meV": 1, "valence_spin_splitting_coefficient_α_eV_Å": 0.13, "conduction_spin_splitting_meV": 3}, "ground_state": {"method": "r²SCAN+rVV10", "program": "dft", "energy_above_hull_meV_per_atom": 108, "magnetic_order": "none"}, "notes_on_the_results": {"notes": ["Without the coupling, neither edge is a threefold level that lies clear of the other bands, so no split-off energy is given.", "Spins at the valence edge: the band's two branches lie within 1 meV of each other. Near the zone-boundary point k = (0, 1, 0) they part by 2αk, with a linear coefficient α of 0.13 eV Å along [1 0 0] and next to nothing across it. The spins keep mostly to one axis, along [0 1 0]. Their component along it makes up 100% of their squared length, with each direction of k weighted by its splitting squared.", "Spins at the conduction edge: the band's two branches lie 3.1 meV apart. The edge lies 0.170 Å⁻¹ from the zone-boundary point k = (0, 0, 0.5), where time reversal makes them meet, and 164 meV lower than the band there. That is more than the splitting, so the edge has been moved by something else, and no Rashba coefficient describes it."]}, "run_times": {"this_property": ["r²SCAN single point, 2 runs (20 atoms): 39 s (16 k-points) and 1.7 min (64 k-points) on 4 vCPUs (Intel Xeon).", "r²SCAN single point with band energies, 2 runs (20 atoms, 48 k-points): 62 s (bands at 20 k-points) and 2.0 min (bands at 67 k-points) on 16 vCPUs (AMD EPYC).", "r²SCAN single point with band energies (20 atoms, 48 k-points, bands at 7 k-points): 2.2 min on 4 vCPUs (Intel Xeon).", "r²SCAN+SOC single point with band energies (20 atoms, 32 k-points, with a search for the band edges): 69 min on 16 vCPUs (Intel Xeon).", "Together these used 19 vCPU-hours."]}}